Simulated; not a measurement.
{"formula": "La2Rh5Ga4", "space_group": "Fmmm", "property": "Bader charges", "method": {"name": "r²SCAN, with Bader's analysis of the density", "program": "our DFT code", "known_error": "In our tests on over 100 crystals, our DFT code's and VASP's mean charges of an element differed by 0.01 e in the median, and by about 0.3 e at most, in perchlorates, where our DFT code's match a calculation with all the electrons."}, "notes": ["Sites are numbered by element in the order of the structure's list, and are given only where an element's atoms differ by 0.05 e or more.", "A Bader charge is not an oxidation state: in a salt it's usually smaller, and in an alloy it also counts how the atoms share the space.", "Our own script averages the atoms' charges, and gives any maximum of the density on a bond between two like atoms of a non-metal or metalloid to those atoms.", "Electrons between the atoms, as in an electride, count as an atom's unless the density has a maximum there."], "values": {"mean_charges_e": {"La": 1.61, "Rh": -0.84, "Ga": 0.25}, "charges_of_unlike_sites_e": {"Rh1": -0.86, "Rh2": -0.73, "Rh3": -0.95}, "mean_basin_volumes_Å3": {"La": 21.9, "Rh": 20.4, "Ga": 14.7}}, "structure": {"cell": {"a": 5.783, "b": 9.692, "c": 14.59}, "sites": [["La", "8i", 0, 0, 0.3732], ["Rh", "4a", 0, 0, 0], ["Rh", "8e", 0.25, 0.25, 0], ["Rh", "8f", 0.25, 0.25, 0.25], ["Ga", "16m", 0, 0.1585, 0.1298]], "relaxed_in": "r²SCAN", "starting_structure": "a calculated one from the Alexandria database"}, "ground_state": {"method": "r²SCAN", "program": "our DFT code", "energy_above_hull_meV_per_atom": 35, "magnetic_order": "none"}, "run_times": {"this_property": ["Our DFT code, r²SCAN single point with Bader charges (11 atoms, 448 k-points): 64 s on 4 vCPUs (AMD EPYC)."]}}